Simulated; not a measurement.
{"formula": "CsInGa2I8", "space_group": "R-3", "property": "relaxed structure and formation energy", "method": {"name": "r²SCAN+rVV10", "program": "our DFT code"}, "notes": ["A learned potential took the relaxation's first steps, and DFT finished it. No distortion of lower symmetry was looked for, except any that an order of spins or orbitals brings, so the crystal may be unstable against one.", "The values with spin–orbit coupling rest on a further run, with no atom moved. All the others leave it out. In our tests on six compounds, our DFT code and VASP differed by 0.01 eV per atom on average in the coupling's effect on the formation energy.", "The hull is built from a list of measured and predicted phases of these elements, in the same method. Most of those were relaxed by a learned potential and then loosely by DFT, which in a few left the potential's cell as it was.", "A label such as I1 counts that element's sites, in the structure's order.", "The formation energy is relative to bcc Cs, fcc In, α-Ga and solid I₂.", "Our list of phases has no other structure of this formula, so none was compared.", "The gap of a halide in r²SCAN+rVV10 is typically 25 to 35% too narrow, by our tests."], "structure": {"cell": {"a": 7.509, "c": 31.811}, "sites": [["Cs", "3a", 0, 0, 0], ["In", "3b", 0, 0, 0.5], ["Ga", "6c", 0, 0, 0.2562], ["I", "6c", 0, 0, 0.3363], ["I", "18f", 0.009, 0.3784, 0.5624]], "relaxed_in": "r²SCAN+rVV10", "before_relaxation": {"source": "a calculated one from the Alexandria database", "space_group": "R-3", "cell": {"a": 7.732, "c": 33.636}, "sites": [["Cs", "3a", 0, 0, 0], ["In", "3b", 0, 0, 0.5], ["Ga", "6c", 0, 0, 0.2547], ["I", "6c", 0, 0, 0.3313], ["I", "18f", 0.0022, 0.3722, 0.5628]]}}, "values": {"formation_energy_eV_per_atom": -0.789, "energy_above_hull_meV_per_atom": 14, "cohesive_energy_eV_per_atom": 2.55, "band_gap_eV": 2.33, "gap_is_direct": false, "least_direct_gap_eV": 2.59, "density_g_per_cm3": 4.5, "volume_Å3_per_atom": 43.15, "magnetic_order": "none", "formation_energy_with_spin_orbit_eV_per_atom": -0.776, "band_gap_with_spin_orbit_eV": 2.28, "least_direct_gap_with_spin_orbit_eV": 2.51, "dimensions_of_bonding": 3, "is_polar": false, "nearest_neighbours_Å": {"Ga–I": 2.55, "In–I": 3.44, "Cs–I": 4.04}, "neighbours": {"Cs": "12 I (6 at 4.04 and 6 at 4.34 Å) [CsI₁₂ cuboctahedron]", "In": "6 I at 3.44 Å [InI₆ octahedron]", "Ga": "4 I (1 at 2.55 and 3 at 2.57 Å) [GaI₄ tetrahedron]", "I1": "1 Ga at 2.55 Å and 3 Cs at 4.34 Å", "I2": "1 Ga at 2.57 Å, 1 In at 3.44 Å (Ga–I–In 119°) and 1 Cs at 4.04 Å"}, "lowest_mixture_of_other_formulas": [{"formula": "CsGaI4", "space_group": "P2_1/c", "share_of_atoms": 0.5, "formation_energy_eV_per_atom": -1.044, "structure_is_by_analogy": true}, {"formula": "InGaI4", "space_group": "P2_1/c", "share_of_atoms": 0.5, "formation_energy_eV_per_atom": -0.562, "structure_is_by_analogy": true}], "energy_above_that_mixture_meV_per_atom": 14}, "notes_on_the_results": {"notes": ["Through its 6 I, In shares corners with 6 Ga. Through its 4 I, Ga shares corners with 3 In. That count leaves out Cs.", "No moments survive from a start with parallel spins.", "The band gap is indirect, from a point near k = (0.28, −0.17, 0.11) to the zone-boundary point k = (0, 0, 1.5). The least direct gap lies at the zone-boundary point k = (0, 0, 1.5). Here k is in the reciprocal axes of the conventional cell."], "on_the_method": {"known_error": "On compounds with a large volume per atom in our tests, it missed measured formation enthalpies by 0.06 eV per atom and volumes by 1.7% on average. Its competing phases and elements may have used any of our builds. Put on one zero, their energies agreed within 0.13 meV per atom in nine of ten, but about one magnetic run in fifty ended in another state."}}, "run_times": {"relaxation_and_ground_state": ["The learned potential PET-MAD, first guess at the structure, which DFT may not use (12 atoms): 9 s on 4 vCPUs (Intel Xeon).", "Our DFT code, r²SCAN+rVV10 single point, 2 runs (12 atoms): 9 s (16 k-points) and 26 s (25 k-points, spin-polarised) on 4 vCPUs (Intel Xeon).", "Our DFT code, r²SCAN+rVV10 relaxation, 2 runs (12 atoms): 8 s (81 k-points, 2 steps) and 19 s (25 k-points, 7 steps) on 16 vCPUs (Intel Xeon).", "Our DFT code, r²SCAN+rVV10 single point with band energies, 3 runs (12 atoms, 25 k-points): from 10 s to 12 s (both of those: bands at 34 k-points) on 16 vCPUs (Intel Xeon), summing to 33 s.", "Our DFT code, r²SCAN+rVV10+SOC single point with band energies (12 atoms, 16 k-points, bands at 9 k-points): 15 s on 16 vCPUs (Intel Xeon).", "Together these used 23 vCPU-minutes."]}}